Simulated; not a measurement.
{"formula": "Li3PaU2Se6", "space_group": "C2/m", "property": "electric field gradients and quadrupole couplings", "method": {"name": "r²SCAN", "program": "dft", "known_error": "In our tests on 74 crystals, none a known magnet or with a U, 83 quadrupole couplings lay typically 10% from the measured ones, but small ones can be far off, and in four salts with nearly degenerate d orbitals Fe's Mössbauer splittings were mostly 1.6 to 3 times too large."}, "notes": ["The gradients are for atoms at rest. Vzz is the tensor's principal value of largest size. A coupling is the size of eQVzz/h, for the isotope's tabulated quadrupole moment Q (Stone, IAEA, INDC(NDS)-0833, 2021). A site's number counts its element's sites in the structure's order.", "Spin–orbit coupling is left out, which can move the gradients at and beside Pa and U. In our tests it moved some heavy elements' by next to nothing, and Bi's in Bi₂Se₃ by over half.", "The gradients are those of the magnetic state, whose order, uneven filling of the orbitals or slight distortion can give a site a gradient or an asymmetry that the structure's symmetry forbids. Where it makes a site's atoms differ, the largest is given. An NQR line leaves out the hyperfine field of that order, which would split it.", "The remaining notes are on the crystal's structure and ground state.", "Few compounds of Pa have been made, so a missing competing phase is likelier than usual.", "A partly filled 5f shell has several states in r²SCAN, and a calculation can end in one that is up to 0.1 eV per atom above the lowest, with another gap and another ranking of the magnetic orders.", "The ground state's moments on protactinium and uranium are the spins alone, without the orbital moments that spin–orbit coupling brings. The real moments on protactinium and uranium, and their order, may be quite different, or they may vanish.", "r²SCAN puts the filled 5f levels of protactinium and uranium too high and the empty ones too low, which can close a gap.", "r²SCAN can give a metal moments that are too large, or that the real one lacks, and can choose the wrong order."], "caution": "Some of these results are doubtful; see the notes after them.", "values": {"sites": {"Li1": {"Vzz_1e21_V_per_m2": 0.02}, "Li2": {"Vzz_1e21_V_per_m2": 0.01}, "Pa": {"Vzz_1e21_V_per_m2": null}, "U": {"Vzz_1e21_V_per_m2": null}, "Se1": {"Vzz_1e21_V_per_m2": -1.01, "asymmetry": 0.22}, "Se2": {"Vzz_1e21_V_per_m2": -0.93, "asymmetry": 0.06}}}, "structure": {"cell": {"a": 7.046, "b": 12.209, "c": 7.069, "beta": 109.42}, "sites": [["Li", "2a", 0, 0, 0], ["Li", "4g", 0, 0.3331, 0], ["Pa", "2d", 0, 0.5, 0.5], ["U", "4h", 0, 0.167, 0.5], ["Se", "4i", 0.2578, 0, 0.7607], ["Se", "8j", 0.2481, 0.1643, 0.2377]], "relaxed_in": "r²SCAN", "starting_structure": "a calculated one from the Alexandria database"}, "ground_state": {"method": "r²SCAN", "program": "dft", "energy_above_hull_meV_per_atom": 25, "magnetic_order": "antiferromagnetic"}, "notes_on_the_results": {"notes": ["In 10²¹ V/m², Vzz comes out as −0.54 (asymmetry 0.51) at Pa and +3.52 (asymmetry 0.12) at U. That isn't given as a value, since the f shell may be partly filled, and this calculation can't be relied on for which of its orbitals are filled.", "At Se1 and Se2, a coarser mesh of k-points may change the gradient by up to a quarter, or by 0.04 × 10²¹ V/m² where it is small.", "At Li1 the asymmetry comes out as 0.00, with Vzz at 78° to its shortest bond (to Se), and 7Li's coupling and highest NQR line as 0.015 and 0.007 MHz. Only Vzz is given as a value, and it shows only that the gradient is near zero, since in a metal so small a one may be mostly the k-mesh's noise.", "At Li2 the asymmetry comes out as 0.62, with Vzz at 76° to its shortest bond (to Se), and 7Li's coupling and highest NQR line as 0.0094 and 0.005 MHz. Only Vzz is given as a value, and it shows only that the gradient is near zero, since in a metal so small a one may be mostly the k-mesh's noise."]}, "run_times": {"this_property": ["r²SCAN single point with electric field gradients (24 atoms, 405 k-points, spin-polarised): 32 min on 32 vCPUs (Intel Xeon).", "r²SCAN single point with electric field gradients (24 atoms, 144 k-points, spin-polarised): 17 min on 16 vCPUs (Intel Xeon).", "Together these used 21 vCPU-hours."]}}